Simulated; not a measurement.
{"formula": "In5Se5Br", "space_group": "Pmn2_1", "property": "orbital make-up of the electronic states", "method": {"name": "r²SCAN+rVV10, with Löwdin's projections of the states", "program": "our DFT code", "known_error": "In our tests on 61 crystals, our DFT code and VASP agreed within 0.05 eV on a centre and 1 point on a share nine times in ten, but another choice of orbitals often changes a share by 10 to 60% of itself, and typically moves a centre by 0.1 eV, or by 0.3 for an early metal's d and 0.7 for a metal's p."}, "notes": ["Our DFT code projects the states on free atoms' orbitals, made orthogonal by Löwdin's method, and our own script averages over energy, so counts and shares are approximate.", "A shell's centre is the mean energy of the middle 80% of its filled states, over all its element's atoms, and its marks are the means around their 10% and 90% points. Its count includes its share of the bonds, so a formally empty shell has one too.", "Energies are from the valence-band top, and states are counted down to −17 eV. A shell may have gaps between its marks, so its centre is a mean and needn't be a level. Weight in a distant band can pull a mark far out, and the centre too.", "The shares of the highest filled and the lowest empty state are means over any states that are degenerate with them. Those within 0.3 eV can differ, since a flatter band nearby can outweigh that state.", "The rest of the states lies in shells that aren't named, such as most elements' outer s, or in no orbital, as between the atoms.", "These states are calculated without spin–orbit coupling, which would split Br 4p, In 5p and Se 4p."], "caution": "The crystal's structure or ground state is in some doubt; see the notes after the results.", "values": {"filled_shells": {"In 5s": {"electrons_per_atom": 1.2, "centre_eV": -5.02, "lower_mark_eV": -9.2, "upper_mark_eV": -1.2}, "In 5p": {"electrons_per_atom": 1.5, "centre_eV": null, "lower_mark_eV": null, "upper_mark_eV": -1.6}, "Se 4p": {"electrons_per_atom": 4.5, "centre_eV": -2.84, "lower_mark_eV": -5.7, "upper_mark_eV": -1.2}, "Br 4p": {"electrons_per_atom": 5.4, "centre_eV": -3.04, "lower_mark_eV": -5.0, "upper_mark_eV": -1.6}}, "shares_within_0.3_eV_of_the_valence_band_top_percent": {"Se 4p": 54, "In 5s": 30, "In 5p": 10, "Br 4p": 2, "the rest": 4}, "shares_within_0.3_eV_of_the_conduction_band_bottom_percent": {"In 5s": 42, "Se 4p": 32, "In 5p": 15, "Br 4p": 2, "the rest": 8}, "shares_of_the_highest_filled_state_percent": {"Se 4p": 54, "In 5s": 28, "In 5p": 11, "Br 4p": 3, "the rest": 4}, "shares_of_the_lowest_empty_state_percent": {"In 5s": 41, "Se 4p": 30, "In 5p": 17, "Br 4p": 2, "the rest": 9}}, "structure": {"cell": {"a": 4.099, "b": 9.35, "c": 15.355}, "sites": [["In", "2a", 0, 0.0234, 0], ["In", "2a", 0, 0.3083, 0.0483], ["In", "2a", 0, 0.3921, 0.6511], ["In", "2a", 0, 0.6459, 0.8538], ["In", "2a", 0, 0.8961, 0.2701], ["Se", "2a", 0, 0.075, 0.406], ["Se", "2a", 0, 0.2744, 0.8151], ["Se", "2a", 0, 0.4285, 0.2054], ["Se", "2a", 0, 0.5308, 0.4944], ["Se", "2a", 0, 0.7955, 0.1055], ["Br", "2a", 0, 0.9067, 0.7034]], "relaxed_in": "r²SCAN+rVV10", "starting_structure": "a measured one from the Crystallography Open Database"}, "ground_state": {"method": "r²SCAN+rVV10", "program": "our DFT code", "energy_above_hull_meV_per_atom": 12, "magnetic_order": "none"}, "notes_on_the_results": {"notes": ["Part of In 5p lies far down, among the s bands, which pull its lower mark down to −13.6 eV, and can pull its centre too, which comes out at −5.26 eV, so neither is given as a value.", "The remaining notes are on the crystal's structure and ground state.", "At its size, the gap in r²SCAN+rVV10 is typically 20 to 40% too narrow, by our tests, and can be under half the real one."]}, "run_times": {"this_property": ["Our DFT code, r²SCAN+rVV10 single point with density of states (22 atoms, 63 k-points, 336-point k-mesh for the density of states): 2.7 min on 16 vCPUs (AMD EPYC)."]}}